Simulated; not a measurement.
{"title": "On bare α-Al₂O₃(0001), COF₂ hands one F to one Al atom, while the rest of it bonds to an O atom", "sort": "barrier of a ligand's transfer to an oxide", "process": "A model of a step in thermal atomic layer etching. Materials and reagents are varied systematically, so this pair needn't be a known or workable etch.", "equation": "O* + COF₂ → O–COF* + F*", "notation": "A star marks what is bound to the surface. Each gas is the one written molecule, though some would condense or form dimers, as those of Al and Ga do strongly.", "surface": "bare α-Al₂O₃(0001). The reacting atom is one of the top Al atoms, chosen for its low coordination. It starts with 3 O as neighbours. Only paths that hand the ligand to that atom were searched.", "series": [{"series": "On oxides, COF₂ hands one F to a metal atom, while the rest of it bonds to an O atom", "what_changes": "the surface", "here": "bare α-Al₂O₃(0001)"}, {"series": "On bare α-Al₂O₃(0001), a reagent hands one F to one Al atom, while the rest of it bonds to an O atom", "what_changes": "the reagent", "here": "COF₂"}], "method": {"slab": "The slab was cut from the bulk crystal, with 4 Al–O₃–Al layers, of which the lowest is held. Its back is bare and relaxed. For this record DFT relaxed all but the 35 held atoms of the slab's 140 (Al₅₆O₈₄), in a periodic cell of 12.58 by 12.58 Å at 120° (1.37 nm²) that is 25 Å high.", "dft": "Plane-wave PAW DFT, with a cutoff of 570 eV (around which the plane waves fade out), the Γ point alone, Gaussian smearing of 0.02 eV and a dipole correction. Each gas is one molecule in a box, at the same cutoff. Structures were converged on r²SCAN+rVV10's own forces, to 0.03 eV/Å unless a doubt says otherwise, by our optimiser, in which a learned potential only chooses the next point. Each energy is then a single point with a search for lower electronic states, magnetic ones included. The values in HSE06-D3(BJ), rev-vdW-DF2, RPBE and ωB97M-V are such single points on r²SCAN+rVV10's structures, and not those methods' own minima or saddles. RPBE has no dispersion term, so can put a state that dispersion binds, as it does a large adsorbed molecule, far too high.", "search": "Paths were searched with the potential PET-MAD (PET-MAD-S 1.6, learned from r²SCAN without spin), with D3(BJ) added. From 16 choices of reacting atoms it relaxed 195 poses with the bonds half made, tried to climb from 12 of them to saddles, and drove the bonds from 20 other starts, and found 11 paths, repeats included. The choices were of these sorts: C goes to a bridging O of the same Al atom; C goes to a bridging O that isn't bonded to that Al atom. 3 of the lowest paths were then tried in DFT. The record gives one that runs downhill from the gas if there is one, and otherwise the lowest, preferring those without side reactions. Each saddle has a negative curvature in DFT, and was followed down on both sides. A lower path, or another reaction altogether, may exist. The chosen path began with the reagent's centre already on the anion, so DFT also sought the way there, by drawing that bond apart.", "zero_point_terms": "They are harmonic, from the vibrations of 12 atoms at and around the reacting bonds, with all the others held.", "warnings": "The optimiser's points go through the program's interface for dynamics, which can warn of a trajectory's energy whenever the search jumps to an unrelated structure. A real change of electronic state at a given structure shows against its single point, and is then listed as a doubt."}, "known_errors": ["This sort of step hasn't been checked against measurements on surfaces.", "A search with twice the effort and another seed led DFT to a highest saddle or a product over 0.1 eV lower in 8 of 28 repeated cases (by up to 1.19 eV), and to another sort of outcome in 3. On bare oxides alone, it found a lower one in 4 of 7. A finer k-mesh changed 14 cases' energies by 0.003 eV on average (0.4% of their mean size), and by at most 0.01.", "Molecules and crystals passed our check of the changes between like cases, against measured or tabulated enthalpies, which include the vibrations that these energies lack. r²SCAN+rVV10's mean errors, with their shares of the enthalpies' mean size, were 0.17 eV (5%) for 19 sublimations of halides, 0.10 eV (9%) for 13 gaseous dimers and adducts, 0.31 eV (33%) for 9 gas reactions that each exchange two to four F for Cl (half of it from InF₃ alone) and 0.33 eV (35%) for 4 reactions that form gaseous acetylacetonates. In the first two groups its values mostly lie above the enthalpies. On r²SCAN+rVV10's structures the four shares were 4, 8, 50 and 52% in HSE06-D3(BJ); 11, 10, 39 and 46% in rev-vdW-DF2; 43, 42, 41 and 53% in RPBE; 4, 5, 35 and 24% in ωB97M-V.", "Energies are electronic ones, extrapolated to no smearing, with no zero-point, thermal or entropy terms and no spin–orbit coupling. They hold for this slab and coverage, and the slab's size wasn't varied for this case.", "Products in which the halogen has also taken the site of one of the surface's O weren't sought, so the series leave out the few that turned up. "], "doubts": ["Some of these results are doubtful; see the notes after them."], "reacting_bonds": {"site_and_mechanism": "C goes to a bridging O that isn't bonded to that Al atom", "bonds_to_form": ["F144–Al139", "C141–O116"], "bonds_to_break": ["C141–F144"]}, "outcome": "One saddle was found on the path.", "values": [{"quantity": "barrier, for a later part of the step", "definition": "The energy of the saddle less that of the path's start.", "eV": {"r²SCAN+rVV10": 0.26, "HSE06-D3(BJ)": 0.4, "rev-vdW-DF2": 0.2, "RPBE": 0.21, "ωB97M-V": 0.33}, "agreement": "The slab's 4 methods with dispersion span 0.20 eV, or 77% of r²SCAN+rVV10's value.", "zero_point_term_to_add_eV": {"r²SCAN+rVV10": -0.02}}, {"quantity": "saddle's energy from the gas, for a later part of the step", "definition": "The energy of the saddle less that of the reactants apart. It's negative where the saddle lies below the gas's level.", "eV": {"r²SCAN+rVV10": -1.07, "HSE06-D3(BJ)": -0.8, "rev-vdW-DF2": -0.89, "RPBE": -0.1, "ωB97M-V": -0.96}, "agreement": "The slab's 4 methods with dispersion agree on the sign, and span 0.27 eV, or 25% of r²SCAN+rVV10's value. RPBE, without dispersion, has the same sign as r²SCAN+rVV10.", "zero_point_term_to_add_eV": {"r²SCAN+rVV10": 0.03}}, {"quantity": "reverse barrier, for a part of the step", "definition": "The energy of the saddle less that of the path's end.", "eV": {"r²SCAN+rVV10": 1.21, "HSE06-D3(BJ)": 1.29, "rev-vdW-DF2": 1.21, "RPBE": 1.49, "ωB97M-V": 1.24}, "agreement": "The slab's 4 methods with dispersion span 0.08 eV, or 7% of r²SCAN+rVV10's value.", "zero_point_term_to_add_eV": {"r²SCAN+rVV10": -0.02}}, {"quantity": "adsorption energy", "definition": "The energy of the path's start less that of the reactants apart. It's negative where the gas binds. That state is a chemically bound adduct, with C141–O116 formed. Only places near the reacting sites were searched.", "eV": {"r²SCAN+rVV10": -1.33, "HSE06-D3(BJ)": -1.2, "rev-vdW-DF2": -1.08, "RPBE": -0.32, "ωB97M-V": -1.29}, "agreement": "The slab's 4 methods with dispersion agree on the sign, and span 0.25 eV, or 19% of r²SCAN+rVV10's value. RPBE, without dispersion, has the same sign as r²SCAN+rVV10.", "zero_point_term_to_add_eV": {"r²SCAN+rVV10": 0.05}}, {"quantity": "reaction energy", "definition": "The energy of the path's end less that of the reactants apart. It's negative where the step releases energy. The product is the minimum in which this path ends, and may not be the lowest.", "eV": {"r²SCAN+rVV10": -2.28, "HSE06-D3(BJ)": -2.09, "rev-vdW-DF2": -2.09, "RPBE": -1.59, "ωB97M-V": -2.2}, "agreement": "The slab's 4 methods with dispersion agree on the sign, and span 0.19 eV, or 8% of r²SCAN+rVV10's value. RPBE, without dispersion, has the same sign as r²SCAN+rVV10.", "zero_point_term_to_add_eV": {"r²SCAN+rVV10": 0.04}}, {"quantity": "reaction energy to the lowest product found", "definition": "The same equation's energy, to the lowest product of a separate search over sites and conformers, which a learned potential proposed and DFT relaxed. No path to that product was calculated. This case's series take this value. Its route or site: C goes to a bridging O of the same Al atom. In it O126 is bonded to C141 and Al139; Al139 is bonded to F143, O130, O118 and O126; C141 is bonded to O142, O126 and F144; F143 is bonded to Al139.", "eV": {"r²SCAN+rVV10": -2.83, "HSE06-D3(BJ)": -2.65, "rev-vdW-DF2": -2.71, "RPBE": -2.31, "ωB97M-V": -2.76}, "agreement": "The slab's 4 methods with dispersion agree on the sign, and span 0.18 eV, or 6% of r²SCAN+rVV10's value. RPBE, without dispersion, has the same sign as r²SCAN+rVV10."}], "rate_constants": {"about": "log₁₀ of rates in s⁻¹ over one saddle at one site, by harmonic transition-state theory. Each takes its method's energies, and r²SCAN+rVV10's quantum vibrations of the atoms that the zero-point terms cover, with those under 50 cm⁻¹ raised to that. The spread is that of the methods with dispersion. It isn't the whole error, since tunnelling, other paths, anharmonic motion and the other atoms' entropy are left out. None is given where a barrier is too low for the theory, or from a molecule that the method binds by under 3kT. They haven't been checked against measurements, and aren't rates of growth or etching.", "tables": [{"of": "From the path's start over the saddle. The molecule can desorb instead, so this doesn't rank gases by how readily they react. That saddle is only a later part's, and an earlier one may lie higher.", "rates": [{"celsius": 150, "log10_per_second": {"r²SCAN+rVV10": 9.3, "HSE06-D3(BJ)": 7.6, "rev-vdW-DF2": 10.1, "RPBE": 9.9, "ωB97M-V": 8.5}, "spread_in_decades": 2.5}, {"celsius": 250, "log10_per_second": {"r²SCAN+rVV10": 9.9, "HSE06-D3(BJ)": 8.5, "rev-vdW-DF2": 10.5, "RPBE": 10.3, "ωB97M-V": 9.2}, "spread_in_decades": 2.0}, {"celsius": 350, "log10_per_second": {"r²SCAN+rVV10": 10.3, "HSE06-D3(BJ)": 9.1, "rev-vdW-DF2": 10.8, "RPBE": 10.6, "ωB97M-V": 9.7}, "spread_in_decades": 1.7}]}, {"of": "Backwards from the path's end over the saddle. That saddle is only a later part's, and an earlier one may lie higher.", "rates": [{"celsius": 150, "log10_per_second": {"r²SCAN+rVV10": -2.7, "HSE06-D3(BJ)": -3.6, "rev-vdW-DF2": -2.6, "RPBE": -6.0, "ωB97M-V": -3.0}, "spread_in_decades": 1.0}, {"celsius": 250, "log10_per_second": {"r²SCAN+rVV10": 0.0, "HSE06-D3(BJ)": -0.8, "rev-vdW-DF2": 0.0, "RPBE": -2.7, "ωB97M-V": -0.3}, "spread_in_decades": 0.8}, {"celsius": 350, "log10_per_second": {"r²SCAN+rVV10": 1.8, "HSE06-D3(BJ)": 1.2, "rev-vdW-DF2": 1.9, "RPBE": -0.4, "ωB97M-V": 1.6}, "spread_in_decades": 0.7}]}]}, "states": {"about": "All of these are r²SCAN+rVV10's, unless a key names another method. An atom's number is its place in the cell, and a bonded neighbour is any atom within about 1.3 times the sum of the covalent radii, which at a saddle can be a mere contact. Energies count from the surface before the step, with any arriving gas far away. An imaginary wavenumber is from DFT's curvature along a direction that the optimiser's model gave, so its size is a lower limit. Stiff vibrations are the harmonic ones above 1300 cm⁻¹, of the atoms around the reacting bonds alone. A slab's gap and edges are those of the whole thin slab at its k-points, surface states and underside included, so they aren't the material's own. Where a molecule has no bound empty level, its LUMO is a state of its box. The dipole is the whole cell's, and is positive where its positive end is on top. A bond is called parted once it's over a fifth longer than at first, so its atoms can still be bonded neighbours.", "in_order": [{"state": "the surface before the step", "is": "a minimum", "bonded_neighbours_Å": {"O116": "Al137 1.69, Al112 1.80, Al102 1.89", "Al139": "O126 1.69, O130 1.69, O118 1.69"}, "bader_charges_e": {"O116": -1.71, "Al139": 2.55}, "gap_eV": {"r²SCAN+rVV10": 5.37, "HSE06-D3(BJ)": 6.18}, "band_edges_from_the_vacuum_eV": {"r²SCAN+rVV10": {"highest_filled": -6.65, "lowest_empty": -1.28}, "HSE06-D3(BJ)": {"highest_filled": -7.37, "lowest_empty": -1.19}}, "dipole_e_Å": 0.01}, {"state": "the arriving gas", "is": "a molecule of COF₂", "lengths_Å": {"C141–F144": 1.32}, "stiff_vibrations_per_cm": [1958], "bonded_neighbours_Å": {"C141": "O142 1.17, F144 1.32, F143 1.32", "F144": "C141 1.32"}, "bader_charges_e": {"C141": 2.49, "F144": -0.65}, "homo_lumo_gap_eV": {"r²SCAN+rVV10": 7.52, "HSE06-D3(BJ)": 9.08}}, {"state": "the adsorbed complex", "is": "a minimum off the path, the lowest that was found with the gas whole (but for the path's own adduct), which may lie at another site", "energy_eV": -0.95, "lengths_Å": {"C141–F144": 1.29, "O142–Al136": 1.96, "C141–Al136": 2.87}, "other_bonds_since_the_reactants": "Al136–O142 formed"}, {"state": "the path's start", "is": "a minimum", "energy_eV": -1.33, "lengths_Å": {"F144–Al139": 3.18, "C141–O116": 1.47, "C141–F144": 1.35}, "stiff_vibrations_per_cm": [1327], "bonded_neighbours_Å": {"O116": "C141 1.47, Al137 1.88, Al112 1.92, Al102 2.28", "Al139": "O118 1.68, O126 1.69, O130 1.69, Al76 3.17", "C141": "O142 1.31, O116 1.47, F144 1.35, F143 1.36, Al137 2.27", "F144": "C141 1.35"}, "bader_charges_e": {"O116": -1.41, "Al139": 2.56, "C141": 2.34, "F144": -0.68, "sum over the atoms from the gas": -0.39}, "gap_eV": {"r²SCAN+rVV10": 5.34, "HSE06-D3(BJ)": 6.2}, "dipole_e_Å": -0.35, "other_bonds_since_the_reactants": "Al137–C141 and Al137–O142 formed, and Al102–O116 parted"}, {"state": "the saddle", "is": "a saddle", "energy_eV": -1.07, "lengths_Å": {"F144–Al139": 1.99, "C141–O116": 1.37, "C141–F144": 1.64}, "angles_deg": {"C141–F144–Al139": 112, "F144–C141–O116": 104}, "imaginary_wavenumber_per_cm": 200, "stiff_vibrations_per_cm": [1409], "bonded_neighbours_Å": {"O116": "C141 1.37, Al137 1.89, Al112 1.89", "Al139": "O130 1.71, O126 1.72, O118 1.74, F144 1.99", "C141": "O142 1.28, O116 1.37, F143 1.33, F144 1.64, Al137 2.27", "F144": "C141 1.64, Al139 1.99"}, "bader_charges_e": {"O116": -1.43, "Al139": 2.58, "C141": 2.32, "F144": -0.69, "sum over the atoms from the gas": -0.38}, "gap_eV": {"r²SCAN+rVV10": 5.16, "HSE06-D3(BJ)": 6.1}, "dipole_e_Å": -0.2, "other_bonds_since_the_reactants": "Al137–C141 and Al137–O142 formed, and Al102–O116 parted"}, {"state": "the path's end", "is": "a minimum", "energy_eV": -2.28, "lengths_Å": {"F144–Al139": 1.67, "C141–O116": 1.27, "C141–F144": 3.47}, "stiff_vibrations_per_cm": [1529, 1613], "bonded_neighbours_Å": {"O116": "C141 1.27, Al137 1.99, Al112 2.10", "Al139": "F144 1.67, O118 1.74, O126 1.77, O130 1.78", "C141": "O142 1.25, O116 1.27, F143 1.28, Al137 2.23", "F144": "Al139 1.67"}, "bader_charges_e": {"O116": -1.4, "Al139": 2.59, "C141": 2.46, "F144": -0.89, "sum over the atoms from the gas": -0.4}, "gap_eV": {"r²SCAN+rVV10": 4.29, "HSE06-D3(BJ)": 5.6}, "dipole_e_Å": -0.36, "other_bonds_since_the_reactants": "Al137–C141 and Al137–O142 formed, and Al102–O116 parted"}]}, "structures": {"about": "Positions in Å of the reacting groups and the atoms that hold them, with the vacuum along +z. The minima and saddles are r²SCAN+rVV10's. The slab is periodic in its plane, so two bonded atoms may be printed a cell apart.", "the path's start": "Al76 8.98 4.15 9.59; Al102 6.30 3.56 11.38; Al112 7.19 6.26 11.76; O116 6.07 5.22 12.92; O118 10.57 3.56 12.62; O126 8.71 5.80 12.60; O130 7.69 3.10 12.55; Al137 4.30 5.80 13.23; Al139 9.00 4.15 12.76; C141 6.15 5.16 14.39; O142 4.97 5.50 14.84; F143 7.15 5.99 14.80; F144 6.55 3.93 14.78", "the saddle": "Al76 9.00 4.15 9.61; Al102 6.33 3.53 11.27; Al112 7.25 6.30 11.68; O116 6.20 5.37 12.93; O118 10.43 3.60 12.67; O126 8.72 5.81 12.56; O130 7.67 3.11 12.45; Al137 4.37 5.71 13.28; Al139 8.84 4.18 13.08; C141 6.39 5.45 14.29; O142 5.26 5.26 14.87; F143 7.09 6.48 14.74; F144 7.57 4.36 14.59", "the path's end": "Al76 8.99 4.15 9.62; Al102 6.33 3.52 11.30; Al112 7.26 6.26 11.72; O116 5.96 5.35 13.11; O118 10.51 3.58 12.55; O126 8.70 5.75 12.60; O130 7.67 3.18 12.52; Al137 4.05 5.88 13.25; Al139 9.00 4.13 13.23; C141 5.95 5.55 14.37; O142 4.84 5.74 14.93; F143 7.03 5.60 15.05; F144 9.01 4.00 14.89"}, "notes_on_the_results": {"doubts": ["One of the potential's lowest adsorbed complexes reacted as DFT relaxed it, by this step or another, so there may be a way with no barrier.", "The bond C141–O116 is already made at the path's start, so the reagent is chemically bound there. No saddle was located for that bond's forming."]}, "run_times": ["search for a molecule's low forms with the learned potential OrbMol-v2 (4 atoms): 11 s on 8 vCPUs (AMD EPYC).", "search for the step's paths with the learned potential PET-MAD and D3(BJ) (144 atoms): 3,154 s on 16 vCPUs (Intel Xeon).", "r²SCAN+rVV10 relaxation, with the learned potential PET-MAD choosing the steps, 8 runs (140 to 144 atoms): 31 to 183 s each on 16 vCPUs (AMD EPYC, Intel Xeon).", "r²SCAN+rVV10 single point, with a search for lower electronic states, 11 runs (140 to 144 atoms): 43 to 146 s each on 16 vCPUs (AMD EPYC, AMD EPYC 9755, Intel Xeon).", "r²SCAN+rVV10 relaxation of a molecule in the DFT code, with the learned potential PET-MAD choosing the steps (4 atoms): 28 s on 8 vCPUs (Intel Xeon).", "r²SCAN+rVV10 single point of a molecule in the DFT code, with a search for lower electronic states (4 atoms): 18 s on 8 vCPUs (AMD EPYC).", "r²SCAN+rVV10 search for saddles and their ends in the DFT code, with the learned potential PET-MAD choosing the steps, 2 runs (144 atoms): 867 to 4,960 s each on 16 vCPUs (Intel Xeon).", "search for the lowest product with the learned potential PET-MAD and D3(BJ) (144 atoms): 388 s on 16 vCPUs (Intel Xeon).", "rev-vdW-DF2 single point, with a search for lower electronic states, 2 runs (140 to 144 atoms): 40 to 103 s each on 16 vCPUs (AMD EPYC, Intel Xeon).", "RPBE single point, with a search for lower electronic states, 2 runs (140 to 144 atoms): 20 to 27 s each on 16 vCPUs (AMD EPYC).", "HSE06-D3(BJ) single point, with a search for lower electronic states (144 atoms): 618 s on 16 vCPUs (Intel Xeon).", "ωB97M-V single point, with a search for lower electronic states (144 atoms): 812 s on 16 vCPUs (Intel Xeon).", "rev-vdW-DF2 single point of a molecule in the DFT code, with a search for lower electronic states (4 atoms): 18 s on 8 vCPUs (Intel Xeon).", "RPBE single point of a molecule in the DFT code, with a search for lower electronic states (4 atoms): 13 s on 8 vCPUs (AMD EPYC).", "HSE06-D3(BJ) single point of a molecule in the DFT code, with a search for lower electronic states (4 atoms): 25 s on 8 vCPUs (AMD EPYC).", "ωB97M-V single point of a molecule in the DFT code, with a search for lower electronic states (4 atoms): 54 s on 8 vCPUs (Intel Xeon).", "HSE06-D3(BJ) single point, with a search for lower electronic states (140 atoms): 11 s on one H200.", "ωB97M-V single point, with a search for lower electronic states (140 atoms): 20 s on one H200.", "rev-vdW-DF2 single points on 3 structures in the DFT code, with a search for lower electronic states (144 atoms): 120 s on 16 vCPUs (AMD EPYC).", "RPBE single points on 3 structures in the DFT code, with a search for lower electronic states (144 atoms): 214 s on 16 vCPUs (Intel Xeon).", "HSE06-D3(BJ) single points on 3 structures in the DFT code, with a search for lower electronic states (144 atoms): 971 s on 16 vCPUs (Intel Xeon).", "ωB97M-V single points on 3 structures in the DFT code, with a search for lower electronic states (144 atoms): 2,064 s on 16 vCPUs (AMD EPYC).", "r²SCAN+rVV10 force constants by finite differences in the DFT code, 4 runs (140 to 144 atoms): 556 to 895 s each on 16 vCPUs (AMD EPYC, AMD EPYC 9755, Intel Xeon).", "r²SCAN+rVV10 force constants by finite differences in the DFT code (4 atoms): 86 s on 8 vCPUs (Intel Xeon)."]}